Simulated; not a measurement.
{"formula": "SrLa2Te4", "space_group": "I-42d", "property": "electronic permittivity and Born charges", "method": {"name": "HSE06 perturbation theory, with the ions held, on the structure from r²SCAN+rVV10", "program": "dft", "known_error": "In our tests of HSE06 on 19 crystals without moments, the electronic permittivity was typically 2% from the measured one, and at worst 35% too low."}, "notes": ["Those differ slightly, which adds to the error of any difference between the runs, and can by itself fail a check.", "The indices and the reflectance, at normal incidence, hold well below the gap and above the vibrations, and the polarisability is by Clausius and Mossotti's relation. A single permittivity is a mean over directions, and the single index and the reflectance follow from the mean electronic permittivity. The principal indices are listed lowest first, and the birefringence is their spread.", "Tensors have x along a and y in the plane of a and b, and a Born tensor is that of the atom at its site's listed position, with a row for each direction of the field.", "The structure's stability wasn't tested in HSE06.", "The values leave out spin–orbit coupling.", "The remaining notes are on the crystal's structure and ground state.", "The gap in r²SCAN+rVV10 is typically 20 to 30% too narrow, by our tests.", "With spin–orbit coupling a gap in r²SCAN+rVV10 is usually too narrow, so it needn't be nearer the real one than the gap without."], "values": {"electronic_permittivity": 8.99, "refractive_index": 3.0, "principal_refractive_indices": [2.983, 3.005, 3.005], "birefringence": 0.022, "reflectance_below_the_gap": 0.25, "electronic_polarisability_Å3_per_formula_unit": 40.1, "electronic_permittivity_tensor": [[9.03, 0, 0], [0, 9.03, 0], [0, 0, 8.9]], "born_charges_e": [{"site": "Sr", "mean": 2.63, "tensor": [[2.47, 0.1, 0], [-0.1, 2.47, 0], [0, 0, 2.97]]}, {"site": "La", "mean": 4.08, "tensor": [[3.99, 0, 0], [0, 4.32, -0.36], [0, -0.31, 3.93]]}, {"site": "Te", "mean": -2.7, "tensor": [[-3.03, 0.15, 0.32], [0.18, -2.35, -0.18], [0.42, -0.08, -2.71]]}]}, "structure": {"cell": {"a": 9.743, "c": 9.747}, "sites": [["Sr", "4a", 0, 0, 0], ["La", "8d", 0.3722, 0.25, 0.125], ["Te", "16e", 0.0759, 0.1741, 0.3049]], "relaxed_in": "r²SCAN+rVV10", "starting_structure": "a calculated one, made by putting other elements into a structure from the Materials Project or the Crystallography Open Database and relaxing it with the learned potential PET-OMat"}, "ground_state": {"method": "r²SCAN+rVV10", "program": "dft", "energy_above_hull_meV_per_atom": 0, "magnetic_order": "none"}, "notes_on_the_results": {"notes": ["The field's first k-mesh was too coarse, so HSE06's response is from a finer one."]}, "run_times": {"this_property": ["HSE06 single point (14 atoms, 16 k-points): 31 s on 16 vCPUs (AMD EPYC).", "HSE06 DFPT permittivity and Born charges with their ground state (14 atoms, 16 k-points): 11 min on 32 vCPUs (AMD EPYC).", "r²SCAN DFPT permittivity and Born charges with their ground state (14 atoms, 16 k-points): 70 s on 16 vCPUs (AMD EPYC).", "r²SCAN DFPT permittivity and Born charges with their ground state (14 atoms, 32 k-points, further k-points of its own for the field's response): 77 s on 4 vCPUs (Intel Xeon 6975P-C).", "HSE06 DFPT permittivity and Born charges with their ground state (14 atoms, 32 k-points, further k-points of its own for the field's response): 3.6 min on 32 vCPUs (Intel Xeon).", "Together these used 8.5 vCPU-hours."]}}